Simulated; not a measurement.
{"formula": "AgMg2GaSe4", "space_group": "I-42m", "property": "shifts of the vibrations at Γ with pressure", "method": {"name": "harmonic modes at Γ, from force constants by displacements in r²SCAN+rVV10, in cells with 2% less and more volume, with the shape and atoms relaxed", "program": "The DFT code, with our own scripts for the modes and their slopes", "known_error": "In our tests on 14 insulators without moments, half of 62 measured slopes, all under 10 cm⁻¹ per GPa, were met within 0.4, and nine in ten within 1.1."}, "notes": ["A Grüneisen parameter is −d ln ν/d ln V, and a slope is that times the frequency over the bulk modulus, both at zero pressure and 0 K.", "Under 50 cm⁻¹ neither a Grüneisen parameter nor a slope counts as a value, since a small error in the forces can change them much.", "In our tests, two codes' Grüneisen parameters differed by up to 0.15 for lines above 170 cm⁻¹, and mostly by up to 0.4 for those from 90 to 150, and none under 90 was compared. For a line near 90 cm⁻¹ that pressure softens fast, they were −5.9 and −4.4.", "Polar modes are taken at their transverse frequencies.", "The remaining notes are on the crystal's structure and ground state.", "r²SCAN+rVV10 puts Cu's and Ag's filled d levels too high, so such a compound's gap is typically 0.6 to 1.1 eV too narrow, and can close."], "values": {"highest_mode_slope_cm-1_per_GPa": 9.2, "highest_mode_gruneisen_parameter": 1.75, "least_gruneisen_parameter_of_modes_from_50_cm-1": -1.0, "modes": [{"frequency_cm-1": 44, "symmetry": "E", "allowed_in": "Raman and infrared", "gruneisen_parameter": null, "slope_cm-1_per_GPa": null, "kinetic_energy_and_motion": "Se 47%, Ag 42%"}, {"frequency_cm-1": 54, "symmetry": "B2", "allowed_in": "Raman and infrared", "gruneisen_parameter": 0.1, "slope_cm-1_per_GPa": 0.1, "kinetic_energy_and_motion": "Ag 62%, Se 19%, Ga 17%"}, {"frequency_cm-1": 98, "symmetry": "B1", "allowed_in": "Raman", "gruneisen_parameter": -1.0, "slope_cm-1_per_GPa": -1.8, "kinetic_energy_and_motion": "Se 67%, Mg 33%"}, {"frequency_cm-1": 103, "symmetry": "E", "allowed_in": "Raman and infrared", "gruneisen_parameter": -0.7, "slope_cm-1_per_GPa": -1.3, "kinetic_energy_and_motion": "Se 56%, Ga 29%"}, {"frequency_cm-1": 142, "symmetry": "E", "allowed_in": "Raman and infrared", "gruneisen_parameter": 2.0, "slope_cm-1_per_GPa": 5.2, "kinetic_energy_and_motion": "Se 60%, Ag 35%"}, {"frequency_cm-1": 149, "symmetry": "B2", "allowed_in": "Raman and infrared", "gruneisen_parameter": 1.3, "slope_cm-1_per_GPa": 3.5, "kinetic_energy_and_motion": "Se 68%, Ag 18%"}, {"frequency_cm-1": 156, "symmetry": "A1", "allowed_in": "Raman", "gruneisen_parameter": 1.4, "slope_cm-1_per_GPa": 3.9, "kinetic_energy_and_motion": "Se 100%"}, {"frequency_cm-1": 164, "symmetry": "A2", "allowed_in": "neither Raman nor infrared", "gruneisen_parameter": 1.3, "slope_cm-1_per_GPa": 3.9, "kinetic_energy_and_motion": "Se 100%"}, {"frequency_cm-1": 199, "symmetry": "A1", "allowed_in": "Raman", "gruneisen_parameter": 1.13, "slope_cm-1_per_GPa": 4.1, "kinetic_energy_and_motion": "Se 100%"}, {"frequency_cm-1": 243, "symmetry": "E", "allowed_in": "Raman and infrared", "gruneisen_parameter": 1.34, "slope_cm-1_per_GPa": 5.9, "kinetic_energy_and_motion": "Ga 56%, Se 43%; stretches Ga–Se"}, {"frequency_cm-1": 246, "symmetry": "B2", "allowed_in": "Raman and infrared", "gruneisen_parameter": 1.29, "slope_cm-1_per_GPa": 5.8, "kinetic_energy_and_motion": "Ga 54%, Se 46%; stretches Ga–Se"}, {"frequency_cm-1": 274, "symmetry": "B1", "allowed_in": "Raman", "gruneisen_parameter": 1.89, "slope_cm-1_per_GPa": 9.4, "kinetic_energy_and_motion": "Mg 67%, Se 33%; stretches Mg–Se"}, {"frequency_cm-1": 285, "symmetry": "B2", "allowed_in": "Raman and infrared", "gruneisen_parameter": 1.19, "slope_cm-1_per_GPa": 6.2, "kinetic_energy_and_motion": "Mg 89%; stretches Mg–Se"}, {"frequency_cm-1": 287, "symmetry": "E", "allowed_in": "Raman and infrared", "gruneisen_parameter": 1.71, "slope_cm-1_per_GPa": 8.9, "kinetic_energy_and_motion": "Mg 82%, Se 17%; stretches Mg–Se"}, {"frequency_cm-1": 288, "symmetry": "E", "allowed_in": "Raman and infrared", "gruneisen_parameter": 1.75, "slope_cm-1_per_GPa": 9.2, "kinetic_energy_and_motion": "Mg 82%, Se 18%; stretches Mg–Se"}], "bulk_modulus_GPa": 55, "percent_change_of_axes_for_1_percent_of_volume": {"a": 0.28, "c": 0.44}}, "structure": {"cell": {"a": 5.987, "c": 11.27}, "sites": [["Ag", "2a", 0, 0, 0], ["Mg", "4d", 0, 0.5, 0.25], ["Ga", "2b", 0, 0, 0.5], ["Se", "8i", 0.2324, 0.2324, 0.3769]], "relaxed_in": "r²SCAN+rVV10", "starting_structure": "a calculated one, made by putting other elements into a structure from the Materials Project or the Crystallography Open Database and relaxing it with the learned potential PET-OMat"}, "ground_state": {"method": "r²SCAN+rVV10", "program": "dft", "energy_above_hull_meV_per_atom": 17, "magnetic_order": "none"}, "notes_on_the_results": {"notes": ["A separate calculation of its harmonic spectrum, by frozen waves, found no imaginary mode at its own wavevectors."]}, "run_times": {"this_property": ["r²SCAN+rVV10 relaxation in a fixed cell, 3 runs (8 atoms, 200 k-points, 3 steps): 18 to 63 s each on 4 vCPUs, summing to 2.0 min.", "r²SCAN+rVV10 relaxation in a fixed cell, 4 runs (8 atoms, 200 k-points, 1 step): 4 to 15 s each on 16 vCPUs (AMD EPYC), summing to 34 s.", "r²SCAN+rVV10 finite-difference Γ-point phonons with their ground state, 3 runs (8 atoms, 75 k-points): 42 to 44 s each on 16 vCPUs (AMD EPYC), summing to 2.1 min.", "Together these used 51 vCPU-minutes."]}}